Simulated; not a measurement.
{"formula": "SrCaSn3", "space_group": "Cmcm", "property": "relaxed structure and formation energy", "method": {"name": "r²SCAN", "program": "dft", "known_error": "On alloys and other crystals with few anions or none in our tests, it missed measured formation enthalpies by 0.05 eV per atom and volumes by 1.5% on average. Its competing phases and elements may have used any of our builds. Put on one zero, their energies agreed within 0.13 meV per atom in nine of ten, but about one magnetic run in fifty ended in another state."}, "notes": ["A learned potential took the relaxation's first steps, and DFT finished it. No distortion of lower symmetry was looked for, except any that an order of spins or orbitals brings, so the crystal may be unstable against one.", "The values with spin–orbit coupling rest on a further run, with no atom moved. All the others leave it out.", "The hull is built from a list of measured and predicted phases of these elements, in the same method. Most of those were relaxed by a learned potential and then loosely by DFT, which in a few left the potential's cell as it was.", "The states at the Fermi level are averaged over about 0.1 eV.", "A label such as Sn1 counts that element's sites, in the structure's order.", "The formation energy is relative to fcc Sr (ferromagnetic in r²SCAN, unlike the real metal; the moments lower that metal by about 8 meV per Sr atom), fcc Ca and grey Sn.", "Our list of phases has no other structure of this formula, so none was compared.", "r²SCAN puts grey tin, the reference for Sn, about 0.1 eV per atom too far below white tin, the metal (against the real difference in Mehl et al., arXiv:2010.07168). So a metal's formation energy can be about 0.1 eV too high for each Sn atom, as our fit to measured intermetallics also finds, with a wide scatter. That changes its energy above the hull only where elemental Sn is a competing phase."], "values": {"formation_energy_eV_per_atom": -0.592, "energy_above_hull_meV_per_atom": 70, "cohesive_energy_eV_per_atom": 3.32, "band_gap_eV": 0.0, "states_at_fermi_level_per_eV_per_atom": 0.28, "unenhanced_sommerfeld_coefficient_mJ_per_K2_per_mol_of_atoms": 0.67, "density_g_per_cm3": 4.95, "volume_Å3_per_atom": 32.48, "magnetic_order": "none", "formation_energy_with_spin_orbit_eV_per_atom": -0.594, "band_gap_with_spin_orbit_eV": 0.0, "states_at_fermi_level_with_spin_orbit_per_eV_per_atom": 0.29, "dimensions_of_bonding": 3, "is_polar": false, "nearest_neighbours_Å": {"Sn–Sn": 2.84, "Ca–Sn": 3.24, "Sr–Sn": 3.59}, "neighbours": {"Sr": "12 Sn (8 at 3.59 to 3.62 and 4 at 4.09 to 4.11 Å)", "Ca": "7 Sn (1 at 3.24, 4 at 3.30 and 2 at 3.33 Å)", "Sn1": "3 Sn (2 at 2.90 and 1 at 3.05 Å), 2 Ca at 3.33 Å and 4 Sr at 3.59 Å", "Sn2": "3 Sn (2 at 2.84 and 1 at 3.05 Å) and 6 Sr (4 at 3.62 and 2 at 4.09 Å)", "Sn3": "2 Sn at 2.90 Å (100° apart), 5 Ca (1 at 3.24 and 4 at 3.30 Å) and 2 Sr at 4.11 Å"}, "lowest_mixture_of_other_formulas": [{"formula": "SrSn2", "space_group": "P6_3mc", "share_of_atoms": 0.6, "formation_energy_eV_per_atom": -0.604, "structure_is_by_analogy": true}, {"formula": "CaSn", "space_group": "Cmcm", "share_of_atoms": 0.4, "formation_energy_eV_per_atom": -0.75, "structure_is_from": "the Materials Project"}], "energy_above_that_mixture_meV_per_atom": 70}, "structure": {"cell": {"a": 4.771, "b": 30.542, "c": 4.458}, "sites": [["Sr", "4c", 0, 0.0799, 0.25], ["Ca", "4c", 0, 0.7956, 0.25], ["Sn", "4c", 0, 0.3715, 0.25], ["Sn", "4c", 0, 0.4712, 0.25], ["Sn", "4c", 0, 0.6895, 0.25]], "relaxed_in": "r²SCAN", "before_relaxation": {"source": "a calculated one from the Alexandria database", "space_group": "Cmcm", "cell": {"a": 4.723, "b": 30.828, "c": 4.499}, "sites": [["Sr", "4c", 0, 0.0811, 0.25], ["Ca", "4c", 0, 0.7949, 0.25], ["Sn", "4c", 0, 0.3718, 0.25], ["Sn", "4c", 0, 0.471, 0.25], ["Sn", "4c", 0, 0.6895, 0.25]]}}, "notes_on_the_results": {"notes": ["No moments survive from a start with parallel spins.", "Its electrons could fill whole bands, but these overlap the next by at least 1.72 eV."]}, "run_times": {"relaxation_and_ground_state": ["The learned potential PET-MAD, first guess at the structure, which DFT may not use (10 atoms): 16 s on 4 vCPUs (AMD EPYC).", "r²SCAN single point, 4 runs (10 atoms): from 9 s (112 k-points, light settings) to 31 s (112 k-points, spin-polarised, light settings) on 4 vCPUs, summing to 71 s.", "r²SCAN relaxation (10 atoms, 120 k-points, 5 steps): 11 s on 16 vCPUs (Intel Xeon).", "r²SCAN single point with band energies (10 atoms, 140 k-points, bands at 166 k-points): 28 s on 16 vCPUs (Intel Xeon).", "r²SCAN single point with density of states (10 atoms, 72 k-points, 576-point k-mesh for the density of states): 9 s on 16 vCPUs (AMD EPYC).", "r²SCAN+SOC single point with density of states (10 atoms, 72 k-points, 576-point k-mesh for the density of states): 50 s on 16 vCPUs (Intel Xeon).", "Together these used 32 vCPU-minutes."]}}